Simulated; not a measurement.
{"formula": "Ba3Sc2O7", "space_group": "I4/mmm", "property": "magnetic ordering temperature, exchange couplings and magnons", "method": {"name": "r²SCAN linear response, with a classical Monte Carlo", "program": "The DFT code and UppASD 6.0.2"}, "notes": ["These values belong to the calculated collinear order, which may well not be the real one, and another order would have others.", "The spins are turned slightly, with all the electrons free to relax, and the energy is mapped on E = −Σ J e·e over pairs of unit vectors, so a positive J favours parallel spins.", "The Curie–Weiss temperature is much rougher than an ordering temperature, and can have the wrong sign where couplings compete.", "A coupling's neighbours are the number of such pairs that an atom of its first site has, on average.", "An element's sites are numbered as they come in the structure.", "The remaining notes are on the crystal's structure and ground state.", "Without a U, r²SCAN can turn an insulating oxide or halide with moments into a metal.", "r²SCAN can give a metal moments that are too large, or that the real one lacks, and can choose the wrong order."], "caution": "Some of these results are doubtful; see the notes after them.", "values": {"curie_temperature_K": 249, "mean_field_temperature_K": 355, "curie_weiss_temperature_K": 355, "model_keeps_the_order": true, "magnon_bandwidth_meV": 1040, "spin_wave_stiffness_meV_Å2": 1000, "exchange_stiffness_pJ_per_m": 4.2, "mean_spins_with_what_they_induce_μB": {"O1": 0.41, "O2": 0.27, "O3": 0.26}, "chief_couplings": [{"pair": "O1–O3", "distance_Å": 2.95, "neighbours": 8, "J_meV": 15.6}, {"pair": "O1–O3", "distance_Å": 5.11, "neighbours": 16, "J_meV": -1.8}, {"pair": "O3–O3", "distance_Å": 2.96, "neighbours": 4, "J_meV": 4.1}, {"pair": "O3–O3", "distance_Å": 4.16, "neighbours": 1, "J_meV": 0.12}, {"pair": "O3–O3", "distance_Å": 5.9, "neighbours": 2, "J_meV": 3.3}, {"pair": "O3–O3", "distance_Å": 5.9, "neighbours": 4, "J_meV": 1.9}, {"pair": "O3–O3", "distance_Å": 5.9, "neighbours": 2, "J_meV": 0.8}, {"pair": "O2–O3", "distance_Å": 2.98, "neighbours": 4, "J_meV": 12.5}, {"pair": "O2–O2", "distance_Å": 3.82, "neighbours": 4, "J_meV": 1.0}, {"pair": "O1–O1", "distance_Å": 4.18, "neighbours": 4, "J_meV": 1.5}, {"pair": "O1–O2", "distance_Å": 4.21, "neighbours": 2, "J_meV": 5.7}, {"pair": "O1–O2", "distance_Å": 5.93, "neighbours": 8, "J_meV": 3.1}]}, "structure": {"cell": {"a": 4.179, "c": 21.649}, "sites": [["Ba", "2a", 0, 0, 0], ["Ba", "4e", 0, 0, 0.1832], ["Sc", "4e", 0, 0, 0.4031], ["O", "2b", 0, 0, 0.5], ["O", "4e", 0, 0, 0.3058], ["O", "8g", 0, 0.5, 0.096]], "relaxed_in": "r²SCAN", "starting_structure": "a calculated one from the Alexandria database"}, "ground_state": {"method": "r²SCAN", "program": "dft", "energy_above_hull_meV_per_atom": 81, "magnetic_order": "ferromagnetic", "kind_of_order_is_decided_in_this_method": false}, "notes_on_the_results": {"notes": ["No d or f shell in it has a moment of over 0.25 μB, so the model takes the atoms with the largest moments for its spins. Such moments needn't act as rigid spins, so its temperatures may be far off.", "An oxide or a halide without a gap is often a false metal, whose couplings can be far from the real crystal's.", "In this calculation it is a metal.", "All of one atom's couplings add up to: O1 +139, O2 +77.3, O3 +80.4 meV. The model fades them out between 12 and 24 Å, and each sum is of the faded ones, though the chief couplings are given whole.", "In the model this order is stable against every small turn, so no spiral, canting or other order lies lower.", "Moments this small change their size as they turn, which the model leaves out, so the temperatures may be wrong by a factor of two or more.", "The magnons are from linear spin-wave theory without anisotropy. The higher magnons would be broadened by the electrons' spin flips. The model holds these small moments at a fixed size, so its magnons may be far off.", "The response is on a k-mesh of 576 points, with a smearing of 0.1 eV.", "A metal's distant couplings converge slowly. In our test on 142 metals of up to 16 atoms, by the force theorem, a k-mesh 1.5 times as fine, with the couplings faded out by 36 Å, changed the mean-field temperature by a median 1%. It changed those stiffnesses and magnon speeds that we would give as values by a median 3%, and one in ten by over 14%, and it reversed the order's stability against small turns in 9 of the metals.", "The remaining notes are on the crystal's structure and ground state.", "The magnetic order is undecided, since the lowest states are too close to rank with confidence."]}, "run_times": {"this_property": ["r²SCAN single point (12 atoms, 100 k-points, spin-polarised, light settings): 11 s on 4 vCPUs (AMD EPYC).", "r²SCAN single point with exchange couplings (12 atoms, 576 k-points, spin-polarised): 3.0 min on 8 vCPUs (AMD EPYC).", "UppASD, classical Heisenberg Monte Carlo temperature scan with the model's ground state and spin waves (7 spins and 7,455 couplings per cell, supercells of some thousands of spins): 5.0 min on 4 vCPUs (Intel Xeon).", "Together these used 45 vCPU-minutes."]}}